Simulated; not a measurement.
{"formula": "Ca4SiN4", "space_group": "P2_1/c", "property": "point defect", "of": {"defect": "N on Si's site"}, "method": {"name": "DD-RSH-CAM supercell at one k-point, with the atoms held where r²SCAN left them after a search in PBEsol, and corrected for its size", "program": "VASP 6.6.1, with our DFT code for the band gap and the permittivities, and pydefect 0.10.1 for the correction"}, "notes": ["Charges from +1 to −1 were calculated, in a supercell of 72 atoms whose images lie 10.9 Å apart. There, at one mean-value k-point, away from Γ, VASP relaxed 13 defect structures with PBEsol, and then, with r²SCAN, the best at each charge that the defect held. A relaxation stops, often at its first step in the second functional, once it is predicted to gain under 4 meV more in the first or 8 meV in the second, and that gain is counted. One that runs out of steps may have up to 50 meV left. The size correction (after Kumagai and Oba) uses a static permittivity of 13.2 to 17.7 by axis.", "VASP then ran DD-RSH-CAM on four of the defect's structures and on the perfect cell, with the atoms held. Those are the states that were stable in r²SCAN or might become so, and the hybrid hasn't tested any other charge. The valence-band top is the perfect cell's highest level, moved by r²SCAN's step from its k-point to the true top, and the gap of 2.9 eV is DD-RSH-CAM's by our DFT code. DD-RSH-CAM's share of exact exchange falls from 100% at short range to 19% at long range, which is the inverse of the crystal's electronic permittivity, and is half way between at 0.4 Å.", "Only the nearest neighbours are listed, so longer bonds may be left out.", "The remaining notes are on the crystal's structure and ground state.", "The gap in r²SCAN is typically 20 to 30% too narrow, by our tests."], "caution": "Some of these results are doubtful; see the notes after them.", "values": {"host_band_gap_eV": 2.93, "stable_charges": null, "transition_levels": [{"charges": "+1/0", "above_valence_band_eV": null, "below_conduction_band_eV": null}]}, "structure": {"cell": {"a": 9.138, "b": 5.958, "c": 10.952, "beta": 116.29}, "sites": [["Ca", "4e", 0.0459, 0.0805, 0.3787], ["Ca", "4e", 0.149, 0.0776, 0.154], ["Ca", "4e", 0.3548, 0.6514, 0.2317], ["Ca", "4e", 0.4194, 0.244, 0.4563], ["Si", "4e", 0.233, 0.6464, 0.4516], ["N", "4e", 0.0941, 0.7458, 0.5114], ["N", "4e", 0.1626, 0.0684, 0.8256], ["N", "4e", 0.3001, 0.621, 0.8885], ["N", "4e", 0.3984, 0.5306, 0.6047]], "relaxed_in": "r²SCAN", "starting_structure": "a measured one from the Crystallography Open Database"}, "ground_state": {"method": "r²SCAN", "program": "our DFT code", "energy_above_hull_meV_per_atom": 0, "magnetic_order": "none"}, "notes_on_the_results": {"notes": ["The study in r²SCAN has these doubts. At a charge of 0 the electron is loosely trapped. In our tests such ones came out up to 1.1 eV deeper than in HSE06, so that charge's energy and levels aren't settled. A separate search, for the crystal's doping limits, found this defect lower, with a formation energy at the valence-band top of 2.46 eV at a charge of +2, 7.06 eV at −1 and 9.48 eV at −2. So which charges are stable isn't settled, nor is any level or energy that this undercuts. The hybrid ran only on its structures, so a level beside a charge of +2, −1 and −2 isn't settled here either.", "As the Fermi level rises through the gap, the defect's charge seems to go from +1 to 0. (+1/0) isn't settled: at a charge of 0, the study in r²SCAN, with self-interaction taken out, traps its electron, and the hybrid binds it less than that study does, and by under 0.6 eV if at all, on a structure from that study. Whatever that state's energy, the charges +1 and −1 cross 2.79 eV above the valence-band top and 0.14 eV below the conduction-band bottom, so the donor level is at least that deep. It isn't known whether the defect can turn negative.", "Counting from the valence-band top, the study from r²SCAN's energies, in HSE06's gap of 2.5 eV, has (+1/0) at 1.72 eV. That puts (+1/0) 0.74 eV below HSE06's conduction-band bottom. That study's energy at a charge of 0 isn't plain r²SCAN's, whose self-interaction tends to spread a carrier. The trapped electron's energy is taken from its orbital, as calculated in the same structure without that carrier. Not all of that study's levels are settled.", "At a charge of +1, it has 3 N at 1.36 Å, where Si had 4 N at 1.77 to 1.82 Å (of which 1 N is now 2.92 Å away), and lies 0.6 Å off the site.", "At a charge of +1, DD-RSH-CAM leaves a force of 1.2 eV/Å, net of any in the perfect cell, on an atom, so that state might gain up to some tenths of an eV by relaxing. With self-interaction taken out, the study in r²SCAN traps an electron 0.74 eV from the conduction-band bottom, at a charge of 0. Methods can differ by half an eV or more on such a carrier, even on one structure.", "These further numbers aren't settled. A state at a charge of 0 isn't counted, since a carrier is bound less than in r²SCAN with its self-interaction taken out. If it is counted, then by DD-RSH-CAM's own states, at +1, 0 and −1, (+1/0) lies 0.39 eV below the conduction-band bottom.", "No starting structure put a second electron into the first one's distortion, so a state with two may lie lower than any here, which would deepen its level or add one.", "The remaining notes are on the crystal's structure and ground state.", "Learned potentials relaxed some other structures of this formula and put them higher, and DFT didn't calculate them, so one may still be lower."], "on_the_method": {"known_error": "This sort of defect wasn't checked systematically, but donors' levels deeper than 0.1 eV were 0.4 eV from measured ones on average, and anion vacancies' 0.2 eV."}}, "run_times": {"this_property": ["Our DFT code, r²SCAN DFPT permittivity and Born charges with their ground state (36 atoms, 36 k-points, further k-points of its own for the field's response): 74 s on 16 vCPUs (AMD EPYC).", "Our DFT code, RPA@r²SCAN dielectric matrix at one q-point with its ground state (36 atoms, 2 k-points, 2,230 empty bands, 100 eV screening cutoff): 84 s on 16 vCPUs (AMD EPYC).", "Our DFT code, DD-RSH-CAM single point (36 atoms, 24 k-points): 4.0 min on 32 vCPUs (Intel Xeon).", "Our DFT code, r²SCAN single point (36 atoms, 24 k-points): 13 s on 4 vCPUs (Intel Xeon 6975P-C).", "Our DFT code, HSE06 single point (36 atoms, 24 k-points): 2.1 min on 32 vCPUs (AMD EPYC).", "Our DFT code, r²SCAN single point with band energies (36 atoms, 50 k-points, bands at 4 k-points): 9 s on 16 vCPUs (AMD EPYC).", "Our DFT code, r²SCAN DFPT Γ-point phonons, permittivity and Born charges with their ground state (36 atoms, 36 k-points, further k-points of its own for the field's response): 1.9 min on 16 vCPUs (AMD EPYC).", "pydefect, finite-size charge corrections, 21 runs: 2 to 3 s each on 4 vCPUs, summing to 44 s.", "Its runs, timed or not, include those on the perfect crystal, and the semilocal search for the defect's structures."]}}